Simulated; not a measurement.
{"formula": "Rh2PdIn3", "space_group": "P4/mmm", "property": "electric field gradients and quadrupole couplings", "method": {"name": "r²SCAN", "program": "our DFT code", "known_error": "In our tests on 74 crystals, 83 quadrupole couplings of various elements lay typically 10% from the measured ones, and within 25% four times in five, though small ones can be far off."}, "notes": ["The gradients are for atoms at rest. Vzz is the tensor's principal value of largest size. A coupling is the size of eQVzz/h, for the isotope's tabulated quadrupole moment Q (Stone, IAEA, INDC(NDS)-0833, 2021). A site's number counts its element's sites in the structure's order.", "Spin–orbit coupling is left out, which can move the gradients at and beside In. In our tests it moved some heavy elements' by next to nothing, and Bi's in Bi₂Se₃ by over half.", "The gradient at Pd is what is left of large parts that cancel. In our repeats of gradients over 0.3 × 10²¹ V/m² that passed our other checks, our DFT code's and VASP's sizes differed by over a quarter at 3 of 36 sites of Pd and 12 of 55 of Pt."], "caution": "Some of these results are doubtful; see the notes after them.", "values": {"sites": {"Rh": {"Vzz_1e21_V_per_m2": 1.53, "asymmetry": 0.0}, "Pd": {"Vzz_1e21_V_per_m2": 1.56, "asymmetry": 0.0, "isotope": "105Pd", "quadrupole_coupling_size_MHz": 24.9, "highest_NQR_line_MHz": 7.48}, "In1": {"Vzz_1e21_V_per_m2": -1.23, "asymmetry": 0.0, "Vzz_axis": "along c", "isotope": "115In", "quadrupole_coupling_size_MHz": 22.9, "highest_NQR_line_MHz": 3.82}, "In2": {"Vzz_1e21_V_per_m2": -2.13, "asymmetry": 0.0, "Vzz_axis": "along c", "isotope": "115In", "quadrupole_coupling_size_MHz": 39.8, "highest_NQR_line_MHz": 6.64}}}, "structure": {"cell": {"a": 3.141, "c": 10.208}, "sites": [["Rh", "2g", 0, 0, 0.3363], ["Pd", "1a", 0, 0, 0], ["In", "1d", 0.5, 0.5, 0.5], ["In", "2h", 0.5, 0.5, 0.1724]], "relaxed_in": "r²SCAN", "starting_structure": "a calculated one from the Alexandria database"}, "ground_state": {"method": "r²SCAN", "program": "our DFT code", "energy_above_hull_meV_per_atom": 9, "magnetic_order": "none"}, "notes_on_the_results": {"notes": ["By Löwdin's projections, In1's p orbital along the axis of Vzz holds 0.71 electrons, and the two across it 0.69 each on average; In2's p orbital along the axis of Vzz holds 0.74 electrons, and the two across it 0.70 each on average. These counts move charge from anions to cations, so they compare only between sites with like neighbours, and to about 0.03 electron. In our tests an imbalance of under 0.2 electron followed the gradient poorly.", "At Rh and Pd, a coarser mesh of k-points may change the gradient by up to a quarter, or by 0.04 × 10²¹ V/m² where it is small."]}, "run_times": {"this_property": ["Our DFT code, r²SCAN single point with electric field gradients (6 atoms, 3,920 k-points): 12 s on 16 vCPUs (AMD EPYC).", "Our DFT code, r²SCAN single point with electric field gradients (6 atoms, 1,800 k-points): 18 s on 4 vCPUs (AMD EPYC).", "Our DFT code, r²SCAN single point (6 atoms, 864 k-points): 15 s on 4 vCPUs (AMD EPYC).", "Together these used 5.4 vCPU-minutes."]}}